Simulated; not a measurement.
{"formula": "ScMgIrZn", "space_group": "F-43m", "property": "optical response and colour of a metal", "method": {"name": "r²SCAN", "program": "dft", "known_error": "In our tests on 21 metals, its reflectance near 633 nm missed the measured one by 4 percentage points in the median, but by 19 to 28 in copper, TiN and AuAl₂, and in an earlier test by 38 in VN."}, "notes": ["The spectrum is that of independent particles, without local fields or spin–orbit coupling. The free electrons' damping isn't calculated, but taken as 0.1 eV. The transitions between bands are smeared by 0.1 eV, and their lifetimes, which would smooth peaks and dips, are left out.", "A reflectance is a flat surface's at normal incidence, and the colour is that of its mirror reflection in daylight. They and ε are means over polarisations. The film is free-standing and has that mean ε, and the sunlight is AM1.5G. The sphere is far smaller than the wavelength, and a value for a range is a mean over photon energy. The dip is the lowest clear local minimum from 390 to 750 nm, and its place is only rough.", "The lowest plasmon is taken as the first energy at which ε₁ rises through zero with an ε₂ under 2, or under 5 if that zero is sharp. The strongest peak of energy loss can lie far higher. Over 8 eV ε₁ often grazes zero, so the plasmon can be many eV wide, and another zero could have counted. Its energy hasn't been tested against measurement."], "values": {"unscreened_plasma_energy_of_free_electrons_eV": 5.79, "lowest_plasmon_eV": 13.82, "interband_onset_eV": null, "reflectance_percent": {"450 nm": 45, "550 nm": 35, "633 nm": 49, "650 nm": 53}, "permittivity_at_633_nm": {"ε1": -3.1, "ε2": 8.8}, "dip_in_reflectance": {"wavelength_nm": 550, "reflectance_percent": 35}, "interband_ε2": {"0.5 eV": 39, "0.75 eV": 37, "1 eV": 19, "1.25 eV": 23, "1.5 eV": 13, "2 eV": 8.2, "3 eV": 16, "5 eV": 11}, "plasmonic_quality_−ε1/ε2_at_633_nm": 0.35, "colour_CIELAB": {"L*": 69, "a*": 10, "b*": -7, "C*": 12}, "sunlight_absorbed_by_an_opaque_piece_percent": 40, "daylight_through_a_10_nm_film_percent": 43, "absorption_of_a_small_sphere_in_water_um2_per_um3": {"400 to 700 nm": 18, "700 to 1350 nm": 6.5}, "mean_interband_ε2_from_800_to_2500_nm": 26}, "structure": {"cell": {"a": 6.407}, "sites": [["Sc", "4a", 0, 0, 0], ["Mg", "4b", 0.5, 0.5, 0.5], ["Ir", "4c", 0.25, 0.25, 0.25], ["Zn", "4d", 0.75, 0.75, 0.75]], "relaxed_in": "r²SCAN", "starting_structure": "a calculated one from the Alexandria database"}, "ground_state": {"method": "r²SCAN", "program": "dft", "energy_above_hull_meV_per_atom": 82, "magnetic_order": "none"}, "notes_on_the_results": {"notes": ["The mean ε₁ first rises through zero at 2.11 eV, but with an ε₂ of 8.2 that is too damped to count as a plasmon. The lowest zero that is sharp, or has little loss, is the plasmon at 13.82 eV.", "Up to 8 eV, the mean ε₂ of the transitions between bands has a local peak of 17 at 3.1 eV. It is already over 1 at 0.3 eV, the lowest energy that is looked at, so no onset is given. A clear window, in which it stays under 1 just above the plasmon, is looked for only where the plasmon lies under 5 eV.", "Between 0.5 and 5 eV, a small sphere of it in water absorbs with its most prominent peak at 2.03 eV, where its cross-section for each volume is 25 μm² per μm³ and ε is −1.6 + 8.4i. By 5 eV that cross-section has risen further, to 47. The sphere's plasmon needs ε₁ near −3.5 and a small ε₂."]}, "run_times": {"this_property": ["r²SCAN single point with independent-particle optics (4 atoms, 1,024 k-points, 57 bands, k·p interpolation between the k-points): 31 s on 4 vCPUs (AMD EPYC)."]}}